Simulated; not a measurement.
{"formula": "BaMgGa2Al2", "space_group": "P-3m1", "property": "electric field gradients and quadrupole couplings", "method": {"name": "r²SCAN", "program": "dft", "known_error": "In our tests on 74 crystals, 83 quadrupole couplings of various elements lay typically 10% from the measured ones, and within 25% four times in five, though small ones can be far off."}, "notes": ["The gradients are for atoms at rest. Vzz is the tensor's principal value of largest size. A coupling is the size of eQVzz/h, for the isotope's tabulated quadrupole moment Q (Stone, IAEA, INDC(NDS)-0833, 2021)."], "caution": "Some of these results are doubtful; see the notes after them.", "values": {"sites": {"Ba": {"Vzz_1e21_V_per_m2": -3.65, "asymmetry": 0.0, "isotope": "137Ba", "quadrupole_coupling_size_MHz": 20.8, "highest_NQR_line_MHz": 10.4}, "Mg": {"Vzz_1e21_V_per_m2": 0.07, "asymmetry": 0.0, "isotope": "25Mg", "quadrupole_coupling_size_MHz": 0.328, "highest_NQR_line_MHz": 0.098}, "Ga": {"Vzz_1e21_V_per_m2": 3.75, "asymmetry": 0.0, "isotope": "69Ga", "quadrupole_coupling_size_MHz": 15.5, "highest_NQR_line_MHz": 7.76}, "Al": {"Vzz_1e21_V_per_m2": 1.29, "asymmetry": 0.0, "Vzz_axis": "along c (towards a neighbouring Ga)", "isotope": "27Al", "quadrupole_coupling_size_MHz": 4.56, "highest_NQR_line_MHz": 1.37}}}, "structure": {"cell": {"a": 4.55, "c": 7.759}, "sites": [["Ba", "1a", 0, 0, 0], ["Mg", "1b", 0, 0, 0.5], ["Ga", "2d", "1/3", "2/3", 0.3047], ["Al", "2d", "1/3", "2/3", 0.6742]], "relaxed_in": "r²SCAN", "starting_structure": "a calculated one from the Alexandria database"}, "ground_state": {"method": "r²SCAN", "program": "dft", "energy_above_hull_meV_per_atom": 67, "magnetic_order": "none"}, "notes_on_the_results": {"notes": ["By Löwdin's projections, Al's p orbital along the axis of Vzz holds 0.68 electrons, and the two across it 0.76 each on average. These counts move charge from anions to cations, so they compare only between sites with like neighbours, and to about 0.03 electron. In our tests an imbalance of under 0.2 electron followed the gradient poorly.", "At Ba, Mg and Ga, a coarser mesh of k-points may change the gradient by up to a quarter, or by 0.04 × 10²¹ V/m² where it is small."]}, "run_times": {"this_property": ["r²SCAN single point with electric field gradients (6 atoms, 3,564 k-points): 12 s on 16 vCPUs (AMD EPYC).", "r²SCAN single point with electric field gradients (6 atoms, 1,536 k-points): 19 s on 4 vCPUs (AMD EPYC).", "r²SCAN single point (6 atoms, 847 k-points): 16 s on 4 vCPUs (AMD EPYC).", "Together these used 5.5 vCPU-minutes."]}}